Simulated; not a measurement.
{"formula": "MnFe3O5", "space_group": "Cmcm", "property": "surface energy and band edges", "of": {"face": "(1 3 2)", "termination": "O (out of FeO), with Fe (out of FeO) at 0.28 Å and O at 0.89 Å beneath it as cut"}, "method": {"name": "r²SCAN+U (U = 1.7 eV on Mn and 2.5 eV on Fe) on a slab, with HSE06 for the band edges that are marked so", "program": "dft", "known_error": "Magnets with a gap are untested, and on ten faces of other crystals ionisation energies were on average 0.8 eV too low in r²SCAN and 0.4 eV off in HSE06, and up to 1.7 and 1.1 too low. No slab in those tests had a U."}, "notes": ["Those differ slightly, which adds to the error of any difference between the runs, and can by itself fail a check.", "The slab was started in the crystal's magnetic order, and no other was tried at the face.", "The band edges are the crystal's own, and leave out the face's states in the gap.", "The moments are sizes, for each element's outermost atoms, however deep those lie. Each is within a sphere whose radius is about 0.4 of its atom's shortest bond, so a change in that bond at the face changes the value by that alone.", "The cut isn't flat, but goes round some atoms.", "The slab is bare and stoichiometric. A learned potential (PET-OMat) chose its cut and starting positions, from which r²SCAN+U relaxed it, with its middle held. A reconstruction may have been missed.", "The remaining notes are on the crystal's structure and ground state.", "In our tests on oxides, the gap in r²SCAN with a U missed measured ones by 0.5 eV on average, and was about as often too wide as too narrow.", "r²SCAN+U can choose the wrong magnetic order, or give one to a crystal that really has none."], "caution": "Some of these results are doubtful; see the notes after them.", "structure": {"cell": {"a": 2.947, "b": 9.951, "c": 12.567}, "sites": [["Mn", "4c", 0, 0.4868, 0.25], ["Fe", "4a", 0, 0, 0], ["Fe", "8f", 0, 0.2622, 0.6127], ["O", "4c", 0, 0.8319, 0.25], ["O", "8f", 0, 0.0983, 0.1411], ["O", "8f", 0, 0.3501, 0.0475]], "relaxed_in": "r²SCAN+U (U = 1.7 eV on Mn and 2.5 eV on Fe)", "starting_structure": "a calculated one from the Open Quantum Materials Database", "slab": {"atoms": 180, "thickness_A": 20.7, "surface_cell": {"a": 6.68, "b": 13.59, "gamma": 78.3}}}, "values": {"surface_energy_J_per_m2": 1.06, "ionisation_energy_eV": 4.55, "electron_affinity_eV": 3.29, "ionisation_energy_hse06_eV": 4.61, "electron_affinity_hse06_eV": 2.9, "gap_at_face_eV": 1.01, "empty_surface_states_below_conduction_bottom_eV": 0.25, "tensile_surface_stress_averaged_over_directions_N_per_m": 1.4, "outer_atoms_move_out_from_slab_middle_A": {"O": -0.13}, "moment_within_spheres_of_topmost_atoms_μB": {"Fe": 3.17, "Mn": 3.86}, "their_moment_within_spheres_in_the_crystal_μB": {"Fe": 3.91, "Mn": 4.15}}, "ground_state": {"method": "r²SCAN+U", "program": "dft", "energy_above_hull_meV_per_atom": 52, "magnetic_order": "antiferromagnetic", "kind_of_order_is_decided_in_this_method": false}, "notes_on_the_results": {"notes": ["Relaxing forms new Mn–O bonds of 2.13 Å in place of severed ones.", "In HSE06 the crystal and the slab may have their open shells in different states, so its band edges are less sure.", "The cut breaks 15.8 Fe–O (1.96 to 2.17 Å) and 6.8 Mn–O (2.16 to 2.34 Å) bonds per nm², besides 2.3 Mn–O (2.89 Å) contacts, for the two new faces together.", "In the slab's middle, the orbitals that have a U started from the crystal's own filling. Near its faces they went on from a thinner slab's, which had started from that too. The free atoms were slightly shaken. Some or all of the outer Fe ions ended in another filling than the crystal's. The outer ions' other fillings weren't searched, and one may lie lower.", "The remaining notes are on the crystal's structure and ground state.", "The lowest calculated mixture of competing phases rests on the fitted energy of Fe, with which that metal's compounds are usually off by 0.1 eV for each of its atoms, and seldom by over 0.3. Alloys and other metal-rich compounds of Fe are left out in r²SCAN+U, and one of them might lower the mixture.", "The magnetic order is undecided, since the lowest states are too close to rank with confidence.", "The gap depends on the order: in r²SCAN+U and on the same k-points, another state, with a net moment of 1.0 μB per formula unit, has a gap that is 0.69 eV narrower.", "In its magnetic order, a distortion strains the crystal by up to 0.3% and shifts atoms by up to 0.04 Å, which is averaged out in the structure that is given."]}, "run_times": {"this_property": ["The learned potential PET-OMat, first guess at the structure, which DFT may not use (36 atoms): 10 s on 4 vCPUs (AMD EPYC).", "The learned potential PET-OMat, screening and relaxations of candidate slabs, 7 runs: from 14 s (at most 96 atoms) to 12 min (at most 193 atoms, 12 faces) on 16 vCPUs, summing to 29 min.", "r²SCAN+U relaxation in a fixed cell, 10 runs (spin-polarised): from 73 s (36 atoms, 32 k-points, 6 steps) to 35 min (180 atoms, 3 k-points, cell with vacuum, 9 steps) on 16 vCPUs (AMD EPYC), summing to 82 min.", "r²SCAN+U relaxation in a fixed cell, 2 runs (spin-polarised, cell with vacuum): 19 min (180 atoms, 3 k-points, 9 steps) and 33 min (288 atoms, 4 k-points, 10 steps) on 32 vCPUs (AMD EPYC).", "r²SCAN+U single point, 15 runs (spin-polarised): from 17 s (36 atoms, 36 k-points) to 13 min (180 atoms, 10 k-points, cell with vacuum) on 16 vCPUs (AMD EPYC), summing to 54 min.", "r²SCAN+U single point (288 atoms, 10 k-points, spin-polarised, cell with vacuum): 18 min on 32 vCPUs (AMD EPYC).", "r²SCAN+U single point with band energies, 3 runs (spin-polarised): from 11 s (36 atoms, 20 k-points, bands at 1 k-point) to 22 min (180 atoms, 15 k-points, bands at 17 k-points, cell with vacuum) on 16 vCPUs (AMD EPYC), summing to 29 min.", "r²SCAN+U single point with band energies (288 atoms, 10 k-points, bands at 11 k-points, spin-polarised, cell with vacuum): 32 min on 32 vCPUs (AMD EPYC).", "HSE06 single point with band energies (36 atoms, 20 k-points, bands at 3 k-points, spin-polarised): 1.8 min on 16 vCPUs (AMD EPYC).", "PBEsol+U single point (36 atoms, 10 k-points, spin-polarised): 9 s on 16 vCPUs (Intel Xeon).", "PBEsol+U single point (36 atoms, 10 k-points, spin-polarised): 32 s on 4 vCPUs (Intel Xeon 6975P-C).", "PBEsol+U search for the lowest filling of the orbitals (36 atoms, 10 k-points, spin-polarised, light settings): 92 s on 4 vCPUs (AMD EPYC 9R45).", "HSE06 single point with band energies (36 atoms, 20 k-points, bands at 3 k-points, spin-polarised): 14 min on 16 vCPUs (Intel Xeon).", "HSE06 single point, with its SCF unconverged (108 atoms, 6 k-points, spin-polarised, cell with vacuum): 86 min on 32 vCPUs (Intel Xeon).", "HSE06 single point, with its SCF unconverged (36 atoms, 12 k-points, spin-polarised, cell with vacuum): 4.2 min on 16 vCPUs (AMD EPYC).", "HSE06 single point (108 atoms, 6 k-points, spin-polarised, cell with vacuum): 8.9 h on 32 vCPUs (Intel Xeon).", "HSE06 single point (36 atoms, 12 k-points, spin-polarised, cell with vacuum): 49 min on 16 vCPUs (AMD EPYC).", "Together these used 456 vCPU-hours.", "These runs were for 4 cuts of its faces together."]}}